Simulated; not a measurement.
{"property": "core-level binding energies and their shifts (XPS)", "surface": "bare Rh(111)", "species": "Hf(NMe2)4 (tetrakis(dimethylamido)hafnium), adsorbed whole. Its Hf is bonded to 3 Rh of the surface; 3 of its N are each bonded to 1 Rh of the surface.", "structure_from": "r²SCAN+rVV10 in our DFT code relaxed it, after a search with a learned potential. It's the lowest structure found in which the adsorbate stays whole, and its reactions, which may lead lower, weren't searched for. In that functional it lies at -4.11 eV from the clean slab and the free adsorbate.", "series": ["Core levels after adsorption of compounds of Hf on bare Rh(111), changing the ligands", "Core levels after adsorption of the compounds M(NMe2)4 on bare Rh(111), changing the central atom M", "Core levels after adsorption of Hf(NMe2)4 on the close-packed faces of bare metals, changing the metal"], "slab": "The slab was cut from the bulk crystal, with 4 atomic layers. The lowest 2 are held at the bulk's places. Here its cell has 64 Rh, Hf, 8 C, 4 N and 24 H in all, on 0.99 nm², which makes 1.01 of the added species per nm².", "definition": "A binding energy is the energy that takes one electron out of that atom's core shell, with the other electrons relaxed and the nuclei held, as in the main line of an X-ray photoelectron spectrum (XPS). It counts from the Fermi level. For a shift from a gas, the clean face's work function is added. A shift is this line less the other, so that a positive one is a higher binding energy. Its initial-state part is the change in the depth of the shell's Kohn–Sham level without a hole, and its final-state part is the rest, which is negative where the hole is better screened. Satellites, multiplets and vibrations are left out.", "method": "Plane-wave PAW DFT in VASP 6.6.1, in r²SCAN, RPBE and PBEsol, all on that one structure, with a cutoff of 450 eV, real-space projectors, Gaussian smearing of 0.15 eV, a Γ-centred 3×3 mesh, and the Coulomb kernel cut off across the vacuum. The PAW files are Rh, Hf_sv_GW, C, N_GW and H. Each energy is the difference of two self-consistent total energies, with and without the hole (ΔSCF). The hole is spherical and has no spin, and the rest of the core is frozen. The runs have no spin. The electron goes to the Fermi level. Our own classical correction, for a charge and its mirror image with the calculated dipole, takes out the repulsion of the hole's periodic images. Charges are Bader's, from critic2, and count the hole's own. They're only a rough guide to a shift, since a hole makes its atom's basin swell, and the border between two atoms of one element moves easily. So a species' gain of Bader electrons overstates what the hole draws from the slab, most of all where its atom is bonded to the surface. A bond here is a distance within about 0.4 Å of the sum of two covalent radii.", "scale": "The calculation gives only differences, so each functional is made to match one measured line of each element, which no shift depends on: Hf 4f7/2 at 14.2 eV from the Fermi level in hafnium (as given by the X-Ray Data Booklet); N 1s at 405.52 eV in NH3 gas (as given by Jana and Herbert, 2023); C 1s at 290.84 eV in CH4 gas (as given by Wang and Chong, 2025); Rh 3d5/2 at 307.2 eV from the Fermi level in rhodium (as given by the X-Ray Data Booklet).", "known_errors": "Our lab check was on faces of metals, clean and with atoms or small molecules. r²SCAN missed 19 measured shifts of the substrate's own top atoms by 0.07 eV on average, or 20% of their mean size (RPBE by 0.06 eV and PBEsol by 0.06 eV), and by 0.1 at most, and had the right sign in 15 of the 15 of 0.2 eV or more. It missed 34 binding energies by 0.20 eV on average, or 0.05% (RPBE by 0.26 eV and PBEsol by 0.27 eV), and by 0.7 at most. In a change of those from one species or surface to another it missed by 0.29 eV, or 23% of the changes' mean size. That met our own marks. It had no case like this one, with such a species on this sort of substrate, so these values' errors may be larger. A transition metal's own line in a compound is less sure: r²SCAN missed 6 measured shifts of Ti, Cr, Fe and Co between gases by 0.45 eV on average, or 18% (HSE06 by 0.30 eV). The scale of Hf is set in a metallic crystal, and carries over to other materials less well. On such scales r²SCAN's binding energies of gases were off from measurements by -0.1 to +0.1 eV for Sn, -1.2 to -0.3 eV for Ti, -1.1 to -0.3 eV for Cr, +0.3 to +0.4 eV for Fe and +0.2 to +0.9 eV for Co (at most 0.3%), and no other element was tested. A distance between such a line and another element's has that error too, and shifts between like compounds should be surer. On the molecules by which we chose the PAW files, r²SCAN's shifts differed on average from those of all-electron PySCF, whose whole core relaxes, by 0.04 eV for Hf (2%; 3 molecules; 0.25 eV in the final-state part alone), 0.04 eV for N (1%; 8 molecules; 0.02 eV in the final-state part alone) and 0.05 eV for C (1%; 10 molecules; 0.03 eV in the final-state part alone). No all-electron calculation has tested the frozen core of Rh. In tests on Al, Cu or Ru, a line moved by 0.02 eV on average and 0.07 at most with the holes twice as far apart, at the same coverage (6 holes, in PBEsol); by 0.01 eV on average and 0.02 at most with a finer k-mesh (6 holes, in PBEsol); by 0.04 eV on average and 0.14 at most with a cutoff of 600 eV and exact projectors (6 holes, in r²SCAN). At the top of a tall species the holes' distance moved one by 0.11 eV. No thicker slab of a metal was tested. No shift of a surface species from a free molecule was checked against measurements, and such a one also has the error of the face's vacuum level. The lines are for this coverage, and include the field of the species in the other cells. In three PBEsol tests outside metals, a quarter of the coverage moved a line by 0.14 to 0.37 eV, or 14 to 27% of the species' change to the vacuum level. A line also depends on its structure: bonds 0.02 Å shorter moved one molecule's Hf 4f by 0.22 eV.", "substrate": {"about": "Its own lines are of a hole in a supercell of 64 atoms of the bulk crystal, at the slab's calculated lattice. The scales' crystals have lattices of their own, so even a pure metal's line can differ a little from the one that sets its scale.", "binding_energy_eV": {"Rh 3d5/2": {"r²SCAN": 307.22, "RPBE": 307.22, "PBEsol": 307.22}}, "clean_face's_work_function_eV": {"r²SCAN": 5.14, "RPBE": 4.97, "PBEsol": 5.29}, "work_function_with_the_species_in_r²SCAN_eV": 3.33}, "lines": [{"line": "Hf 4f7/2", "atom": "Hf1", "which_is": "Hf in Hf(NMe2)4, bonded to 4 N, and to 3 Rh of the surface", "atoms_like_it_with_itself": 1, "bond_lengths_ang": {"N": [2.08, 2.14, 2.14, 2.14], "surface Rh": [2.76, 2.82, 2.82]}, "height_over_the_clean_face's_outermost_heavy_atom_ang": 2.5, "binding_energy_eV": {"r²SCAN": 15.17, "RPBE": 15.03, "PBEsol": 14.88}, "shifts": [{"from": "free Hf(NMe2)4's Hf bonded to 4 N", "eV": {"r²SCAN": 0.11, "RPBE": -0.01, "PBEsol": 0.25}, "initial-state_part_in_r²SCAN_eV": 2.3, "final-state_part_in_r²SCAN_eV": -2.19}], "in_r²SCAN": {"bader_charge_without_and_with_the_hole_e": [2.23, 2.08], "species'_gain_of_bader_electrons_with_the_hole": 0.92, "correction_for_the_hole's_images_already_included_eV": -0.01}}, {"line": "N 1s", "atom": "N2", "which_is": "N in Hf(NMe2)4, bonded to 2 C and Hf, and to Rh of the surface", "atoms_like_it_with_itself": 3, "bond_lengths_ang": {"C": [1.46, 1.47], "Hf": [2.14], "surface Rh": [2.17]}, "height_over_the_clean_face's_outermost_heavy_atom_ang": 2.3, "binding_energy_eV": {"r²SCAN": 398.55, "RPBE": 398.56, "PBEsol": 398.69}, "shifts": [{"from": "free Hf(NMe2)4's N bonded to 2 C and Hf", "eV": {"r²SCAN": 0.73, "RPBE": 0.62, "PBEsol": 0.85}, "initial-state_part_in_r²SCAN_eV": 3.1, "final-state_part_in_r²SCAN_eV": -2.37}], "in_r²SCAN": {"bader_charge_without_and_with_the_hole_e": [-1.19, -1.18], "species'_gain_of_bader_electrons_with_the_hole": 0.66, "correction_for_the_hole's_images_already_included_eV": -0.01}}, {"line": "C 1s", "atom": "C3", "which_is": "C in Hf(NMe2)4, bonded to 3 H and N", "atoms_like_it_with_itself": 8, "bond_lengths_ang": {"H": [1.09, 1.1, 1.11], "N": [1.47]}, "height_over_the_clean_face's_outermost_heavy_atom_ang": 2.8, "binding_energy_eV": {"r²SCAN": 285.41, "RPBE": 285.34, "PBEsol": 285.26}, "shifts": [{"from": "free Hf(NMe2)4's C bonded to 3 H and N (the mean of 8 such atoms, at 290.92 eV in r²SCAN, which lie from 290.85 to 290.98)", "eV": {"r²SCAN": -0.37, "RPBE": -0.53, "PBEsol": -0.34}, "initial-state_part_in_r²SCAN_eV": 1.96, "final-state_part_in_r²SCAN_eV": -2.33}], "in_r²SCAN": {"bader_charge_without_and_with_the_hole_e": [0.3, -0.81], "species'_gain_of_bader_electrons_with_the_hole": 0.58, "range_of_the_like_atoms'_initial-state_shifts_from_this_one_eV": [-0.3, 0.08], "correction_for_the_hole's_images_already_included_eV": -0.02}}, {"line": "N 1s", "atom": "N4", "which_is": "N in Hf(NMe2)4, bonded to 2 C and Hf", "atoms_like_it_with_itself": 1, "bond_lengths_ang": {"C": [1.44, 1.45], "Hf": [2.08]}, "height_over_the_clean_face's_outermost_heavy_atom_ang": 4.6, "doubt": "With a hole in every cell the work function is under 2 eV, so the species probably draws too many electrons. In one such test, putting the holes twice as far apart cut those by 30%, and the line by 0.11 eV. The hole draws much of an electron from the slab, although it lies over 4 Å above the surface. That state may be weak in a spectrum, whose main line would then lie higher.", "binding_energy_eV": {"r²SCAN": 397.96, "RPBE": 397.93, "PBEsol": 398.05}, "shifts": [{"from": "free Hf(NMe2)4's N bonded to 2 C and Hf", "eV": {"r²SCAN": 0.13, "RPBE": -0.01, "PBEsol": 0.2}, "initial-state_part_in_r²SCAN_eV": 1.7, "final-state_part_in_r²SCAN_eV": -1.57}], "in_r²SCAN": {"bader_charge_without_and_with_the_hole_e": [-1.28, -1.18], "species'_gain_of_bader_electrons_with_the_hole": 0.71, "correction_for_the_hole's_images_already_included_eV": -0.18}}, {"line": "Rh 3d5/2", "atom": "Rh5", "which_is": "surface Rh bonded to 9 Rh, and to N and Hf of the species", "atoms_like_it_with_itself": 3, "bond_lengths_ang": {"Rh": "2.65 to 2.83", "species N": [2.17], "species Hf": [2.82]}, "height_over_the_clean_face's_outermost_heavy_atom_ang": 0.2, "binding_energy_eV": {"r²SCAN": 307.19, "RPBE": 307.14, "PBEsol": 307.14}, "shifts": [{"from": "the substrate's own line", "eV": {"r²SCAN": -0.03, "RPBE": -0.08, "PBEsol": -0.08}, "initial-state_part_in_r²SCAN_eV": -0.23, "final-state_part_in_r²SCAN_eV": 0.2}], "in_r²SCAN": {"bader_charge_without_and_with_the_hole_e": [-0.02, -0.11], "correction_for_the_hole's_images_already_included_eV": 0.0}}], "agreement_of_the_functionals": {"shifts_whose_sign_they_agree_on": 2, "shifts_whose_sign_they_disagree_on": 0, "other_shifts_within_0.1_eV_of_zero_in_one_or_more": 3, "their_mean_span": "0.19 eV, or 68% of the shifts' mean size"}, "clean_face's_top_atoms'_binding_energies_in_r²SCAN_eV": ["Rh bonded to 9 Rh, 0.0 Å deep: 306.79", "Rh bonded to 12 Rh, 2.2 Å deep: 307.41"], "structure": {"about": "In Å, with z along the outward normal. The atoms with lines are numbered, and the rest of the species and the slab's nearest atoms follow.", "cell_ang": [[10.714, 0.0, 0.0], [-5.357, 9.279, 0.0], [0.0, 0.0, 23.0]], "atoms": ["Hf1 0.00 0.00 0.00", "N2 0.03 2.13 -0.17", "C3 -1.16 2.81 0.33", "N4 -0.05 -0.03 2.08", "Rh5 0.02 1.64 -2.29", "C -0.95 -0.55 3.08", "C 1.06 0.62 2.76", "H -0.46 -1.29 3.73", "H -1.34 0.24 3.74", "H -1.81 -1.05 2.62", "H 0.73 1.45 3.40", "H 1.78 1.04 2.05", "H 1.62 -0.09 3.40", "C -1.93 -2.47 0.25", "N -1.85 -1.07 -0.14", "C -3.11 -0.43 0.25", "H -2.77 -2.98 -0.27", "H -1.01 -3.02 0.00", "H -2.12 -2.57 1.33", "H -3.12 0.63 0.00", "H -3.28 -0.56 1.33", "H -3.96 -0.91 -0.27", "C 1.19 2.92 0.25", "H -2.08 2.30 0.03", "H -1.23 3.84 -0.08", "H -1.12 2.88 1.43", "H 2.13 2.43 -0.01", "H 1.18 3.91 -0.26", "H 1.15 3.12 1.33", "C 3.13 -0.42 0.25", "N 1.86 -1.03 -0.17", "C 1.86 -2.41 0.34", "H 3.17 0.64 0.00", "H 3.27 -0.55 1.33", "H 3.98 -0.92 -0.25", "H 0.96 -2.94 0.04", "H 2.72 -2.98 -0.08", "H 1.94 -2.41 1.44", "Rh 1.45 -0.81 -2.28", "Rh -1.37 -0.79 -2.26", "Rh 6.70 -0.76 -2.53", "Rh 2.70 6.18 -2.53", "Rh 4.07 -0.76 -2.53", "Rh 1.38 3.90 -2.53", "Rh -1.33 3.91 -2.53", "Rh -2.63 6.17 -2.53", "Rh -2.68 1.58 -2.52", "Rh 2.73 1.57 -2.53", "Rh -5.32 6.17 -2.53", "Rh 0.03 0.01 -4.53", "Rh -1.29 2.31 -4.65", "Rh 1.36 2.31 -4.65", "Rh 0.03 6.19 -2.53", "Rh 4.06 3.87 -2.52", "Rh 5.38 1.57 -2.53", "Rh -4.00 3.88 -2.52"]}, "run_times": ["the ground state of a slab in VASP, in PBEsol and then RPBE and then r²SCAN (101 atoms): 4,425 s on 16 vCPUs (Intel Xeon).", "a core hole of a slab in VASP, in PBEsol and then RPBE and then r²SCAN, 5 runs (101 atoms): 3,218 to 4,399 s each on 16 vCPUs (AMD EPYC)."]}